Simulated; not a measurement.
{"formula": "CeCoCl6", "space_group": "P-1", "property": "band gap", "method": {"name": "HSE06, without phonons or spin–orbit coupling", "program": "dft", "known_error": "In our tests on 44 magnetic insulators of 3d metals, HSE06 missed the measured gap, mostly an edge of absorption, by 0.7 eV on average, and was usually too wide."}, "notes": ["Whether the gap is direct is judged in the zone of the magnetic cell, which is twice as large as the crystal's primitive cell and folds its bands.", "Excitations within a partly filled d shell can absorb light far below this gap.", "The remaining notes are on the crystal's structure and ground state.", "The crystal's structure is within 0.1 Å of space group C2/m.", "r²SCAN+U+rVV10 can choose the wrong magnetic order, or give one to a crystal that really has none.", "With a U, an order of the d orbitals can distort a crystal far more than it really does."], "values": {"band_gap_eV": 2.59, "gap_type": "direct", "least_direct_gap_eV": 2.59, "sizes_of_the_largest_moments_within_atomic_spheres_μB": {"Co": 2.69}}, "structure": {"cell": {"a": 6.265, "b": 6.28, "c": 6.286, "alpha": 98.84, "beta": 98.6, "gamma": 119.68}, "sites": [["Ce", "1a", 0, 0, 0], ["Co", "1h", 0.5, 0.5, 0.5], ["Cl", "2i", 0.1128, 0.4313, 0.2646], ["Cl", "2i", 0.2544, 0.2514, 0.7396], ["Cl", "2i", 0.4303, 0.1119, 0.2657]], "relaxed_in": "r²SCAN+U+rVV10 (U = 2.3 eV on Co)", "starting_structure": "a calculated one from the Alexandria database"}, "ground_state": {"method": "r²SCAN+U+rVV10", "program": "dft", "energy_above_hull_meV_per_atom": 61, "band_gap_eV": 1.36, "magnetic_order": "antiferromagnetic"}, "notes_on_the_results": {"notes": ["The remaining notes are on the crystal's structure and ground state.", "The crystal's relaxation began in space group C2/m with 8 atoms in the primitive cell, and didn't keep that symmetry."]}, "run_times": {"this_property": ["HSE06 single point with band energies (16 atoms, 18 k-points, bands at 7 k-points, spin-polarised): 48 min on 16 vCPUs (Intel Xeon)."]}}